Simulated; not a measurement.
{"formula": "FrCe(SO4)2", "space_group": "P-3", "property": "band gap", "method": {"name": "HSE06, without phonons or spin–orbit coupling", "program": "dft", "known_error": "We have no test on such magnets, and in our tests on 44 magnetic insulators of 3d metals HSE06 missed the measured gap by 0.7 eV on average."}, "notes": ["Spin–orbit coupling, which is left out, splits a partly filled f shell, and may change this gap markedly.", "The remaining notes are on the crystal's structure and ground state.", "Nearly all the compounds of Fr from which the hull is built are copies of like elements' compounds, so a missing competing phase is likelier than usual.", "r²SCAN+U can choose the wrong magnetic order, or give one to a crystal that really has none."], "caution": "The crystal's structure or ground state is in some doubt; see the notes after the results.", "structure": {"cell": {"a": 5.449, "c": 9.037}, "sites": [["Fr", "1a", 0, 0, 0], ["Ce", "1b", 0, 0, 0.5], ["S", "2d", "1/3", "2/3", 0.2801], ["O", "2d", "1/3", "2/3", 0.1197], ["O", "6g", 0.1129, 0.3865, 0.3388]], "relaxed_in": "r²SCAN+U (U = 1 eV on Ce)", "starting_structure": "a guess, made by putting other elements into another crystal's structure, with its cell estimated from like compounds, by learned potentials and a fit to DFT's volumes"}, "values": {"band_gap_eV": 4.92, "gap_type": "direct", "valence_top_at": "L", "conduction_bottom_at": "L", "least_direct_gap_eV": 4.92, "band_gap_with_spin_orbit_eV": null, "sizes_of_the_largest_moments_within_atomic_spheres_μB": {"Ce": 0.94}}, "ground_state": {"method": "r²SCAN+U", "program": "dft", "energy_above_hull_meV_per_atom": 0, "band_gap_eV": 2.21, "band_gap_with_spin_orbit_eV": 2.15, "magnetic_order": "ferromagnetic", "kind_of_order_is_decided_in_this_method": false}, "notes_on_the_results": {"notes": ["Both edges belong to the majority spin.", "The valence bands are as high at Γ, to within 0.01 eV.", "HSE06 with spin–orbit coupling isn't set up here for magnets. The change that the coupling makes in r²SCAN+U would leave a gap of 4.86 eV, but what it does to this partly filled shell there needn't hold in HSE06.", "The remaining notes are on the crystal's structure and ground state.", "The magnetic order is undecided, since the lowest states are too close to rank with confidence."]}, "run_times": {"this_property": ["HSE06 single point with band energies (12 atoms, 36 k-points, bands at 3 k-points, spin-polarised): 2.3 min on 16 vCPUs (AMD EPYC)."]}}